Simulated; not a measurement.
{"formula": "La3Co2Ga3", "space_group": "C2/m", "property": "surface energy and work function", "of": {"face": "(0 0 1)", "terminations": ["Ga, with La at 0.33 Å beneath it as cut", "La, with Co at 1.79 Å beneath it as cut"]}, "method": {"name": "r²SCAN on a slab", "program": "dft", "known_error": "In our r²SCAN tests, work functions were 0.2 eV too low on average and up to 0.7 (37 faces of 16 crystals), and five elements' mean surface energies within 21% of measurement; compounds' are untested."}, "notes": ["The slab has no spin, so any moment that Co would take up at the face is left out.", "The surface stress is rough: in our test on one face of a metal, it went from 0.8 to 1.9 N/m with the mesh and the thickness.", "The cut breaks 22.5 La–Ga (3.32 to 3.40 Å), 11.2 La–La (3.52 to 3.75 Å), 5.6 La–Co (2.74 Å) and 2.8 Ga–Ga (3.31 Å) bonds per nm², for the two new faces together.", "The slab's two sides differ, so its energy and stress are their means, and any pair of numbers is in the order of the terminations.", "The slab is bare and stoichiometric. A learned potential (PET-OMat) chose its cut and starting positions, from which r²SCAN relaxed it, with its middle held. A reconstruction may have been missed, and no other thickness was tried.", "The remaining notes are on the crystal's structure and ground state.", "r²SCAN puts the magnetic metals Cr, Fe and Co too low in energy beside many of their compounds, so one that has been made can seem unstable, most of all where that element is among its competing phases."], "values": {"mean_surface_energy_J_per_m2": 0.95, "work_function_eV": [3.2, 2.24], "mean_tensile_surface_stress_averaged_over_directions_N_per_m": 0.6, "outer_atoms_move_out_from_slab_middle_A": [{"Ga": -0.29}, {"La": -0.27}]}, "structure": {"cell": {"a": 16.261, "b": 4.374, "c": 4.996, "beta": 100.14}, "sites": [["La", "2a", 0, 0, 0], ["La", "4i", 0.1623, 0, 0.5678], ["Co", "4i", 0.2098, 0, 0.0677], ["Ga", "2d", 0, 0.5, 0.5], ["Ga", "4i", 0.3521, 0, 0.9514]], "relaxed_in": "r²SCAN", "starting_structure": "a calculated one from the Open Quantum Materials Database", "slab": {"atoms": 24, "thickness_A": 14.8, "surface_cell": {"a": 4.37, "b": 8.42, "gamma": 74.9}}}, "ground_state": {"method": "r²SCAN", "program": "dft", "energy_above_hull_meV_per_atom": 60, "magnetic_order": "none"}, "notes_on_the_results": {"notes": ["Another cut of this face gives 0.91 J/m²."]}, "run_times": {"this_property": ["The learned potential PET-OMat, first guess at the structure, which DFT may not use (8 atoms): 12 s on 4 vCPUs (AMD EPYC).", "The learned potential PET-OMat, screening and relaxations of candidate slabs, 3 runs (at most 112 atoms): from 49 s (1 face) to 4.3 min (15 faces) on 16 vCPUs (AMD EPYC), summing to 6.1 min.", "r²SCAN relaxation in a fixed cell (16 atoms, 72 k-points, cell with vacuum, 6 steps): 2.1 min on 4 vCPUs (AMD EPYC 9R45).", "r²SCAN relaxation in a fixed cell, 4 runs (cell with vacuum): from 70 s (24 atoms, 45 k-points, 7 steps) to 2.1 min (48 atoms, 20 k-points, 6 steps) on 16 vCPUs (AMD EPYC), summing to 6.0 min.", "r²SCAN single point, 2 runs: 1.7 min (8 atoms, 1,287 k-points) and 3.7 min (16 atoms, 143 k-points, cell with vacuum) on 4 vCPUs.", "r²SCAN single point, 8 runs: from 28 s (8 atoms, 1,274 k-points) to 2.6 min (48 atoms, 49 k-points, cell with vacuum) on 16 vCPUs, summing to 9.4 min.", "Together these used 6.3 vCPU-hours.", "These runs were for 5 cuts of its faces together."]}}